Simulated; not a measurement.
{"formula": "Sn2Sb2Te4S", "space_group": "P-3m1", "property": "infrared spectrum", "method": {"name": "r²SCAN+rVV10, from the harmonic vibrations at Γ and the Born charges, with the response to a field in r²SCAN", "program": "dft", "known_error": "In our tests of r²SCAN on 200 measured infrared and Raman lines of 41 crystals, half of the frequencies were within 1.6% and nine in ten within 7%, soft ones worst, but no intensity was compared with a measurement."}, "notes": ["By symmetry, the optical modes are 4A1g + 4Eg, seen in Raman spectra alone; and 4A2u + 4Eu, seen in infrared spectra alone.", "Only a few kinds of bond are examined in naming a mode's motion, so it may also stretch others.", "The lines are at their harmonic, transverse frequencies, and a negative one is imaginary. Stability away from Γ wasn't calculated. Intensities are areas, averaged over directions and for a mole of the formula as it's written. A relative one has the largest as 100, and is null where symmetry forbids the line. Brackets give the direction of the field that is absorbed. Only the main shares of the kinetic energy are given.", "The remaining notes are on the crystal's structure and ground state.", "Without spin–orbit coupling, a narrow gap in r²SCAN+rVV10 of a compound of Sb, Te, Hg or Tl can be too wide as well as too narrow.", "With spin–orbit coupling a gap in r²SCAN+rVV10 is usually too narrow, so it needn't be nearer the real one than the gap without."], "caution": "Some of these results are doubtful; see the notes after them.", "structure": {"cell": {"a": 4.288, "c": 17.281}, "sites": [["Sn", "2d", "1/3", "2/3", 0.0904], ["Sb", "2c", 0, 0, 0.3161], ["Te", "2d", "1/3", "2/3", 0.4135], ["Te", "2d", "1/3", "2/3", 0.7998], ["S", "1a", 0, 0, 0]], "relaxed_in": "r²SCAN+rVV10", "starting_structure": "a calculated one, made by putting other elements into a structure from the Materials Project or the Crystallography Open Database and relaxing it with the learned potential PET-OMat"}, "values": {"infrared_active_lines": 8, "strongest_line_cm-1": null}, "ground_state": {"method": "r²SCAN+rVV10", "program": "dft", "energy_above_hull_meV_per_atom": 29, "magnetic_order": "none"}, "notes_on_the_results": {"notes": ["In r²SCAN+rVV10 the least direct gap is only 0.21 eV, under our limit of 0.3 eV, below which the response to a field may not be converged. So the spectrum's numbers are only as calculated, and none but the number of lines counts as a value.", "The mode at 13i cm⁻¹ would give the strongest line if its frequency were real.", "The Born charges, as means over directions and each element's atoms, are 6.09 for Sn, 7.19 for Sb, −4.91 for Te and −6.92 for S. A line's dipole needn't follow from the mean Born charges, since their principal values run from 3.66 to 8.96 for Sb, from −6.06 to −1.18 for Te and from −7.96 to −4.84 for S.", "The lowest frequency is too near zero to tell whether the crystal would distort, since for such a vibration a real one under 20 cm⁻¹ can't be told from an imaginary one.", "The highest longitudinal wave lies at 201 cm⁻¹.", "Spin–orbit coupling closes the gap in r²SCAN+rVV10, so these values, which leave it out, may be far off."]}, "run_times": {"this_property": ["r²SCAN+rVV10 finite-difference Γ-point phonons with their ground state, 2 runs (9 atoms): 60 s (225 k-points) and 3.0 min (784 k-points) on 16 vCPUs (AMD EPYC).", "r²SCAN DFPT permittivity and Born charges with their ground state (9 atoms, 225 k-points, 2,304-point k-mesh for the density and further k-points of its own for the field's response): 93 s on 16 vCPUs (AMD EPYC).", "Together these used 90 vCPU-minutes."]}}